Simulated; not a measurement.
{"formula": "LaSc2P3", "space_group": "P-3m1", "property": "orbital make-up of the electronic states", "method": {"name": "r²SCAN, with Löwdin's projections of the states", "program": "our DFT code", "known_error": "In our tests on 61 crystals, our DFT code and VASP agreed within 0.05 eV on a centre and 1 point on a share nine times in ten, but another choice of orbitals often changes a share by 10 to 60% of itself, and typically moves a centre by 0.1 eV, or by 0.3 for an early metal's d and 0.7 for a metal's p."}, "notes": ["Our DFT code projects the states on free atoms' orbitals, made orthogonal by Löwdin's method, and our own script averages over energy, so counts and shares are approximate.", "A shell's centre is the mean energy of the middle 80% of its filled states, over all its element's atoms, and its marks are the means around their 10% and 90% points. Its count includes its share of the bonds, so a formally empty shell has one too.", "Energies are from the Fermi level, and states are counted down to −12 eV, or −17 for La 5d, Sc 3d and P 3p. A shell may have gaps between its marks, so its centre is a mean and needn't be a level. Weight in a distant band can pull a mark far out, and the centre too.", "Densities of states are of both spins, and are converged to about 5%, except beside narrow peaks and in dips. Those at the Fermi level are averaged over about 0.1 eV, so beside a steep edge they take in its tail.", "The rest of the states lies in shells that aren't named, such as most elements' outer s, or in no orbital, as between the atoms. Most metals' empty p shells aren't projected on, so their neighbours' counts and shares take in part of that weight.", "The d shells of La and Sc are wide enough to take in part of the neighbours' states, so their weight in the filled states and at the Fermi level can be too high.", "The f shell of La is empty in the free atom, so its count is mixed in from other states, and its weight in the filled states and at the Fermi level depends much on the projection."], "structure": {"cell": {"a": 3.944, "c": 9.639}, "sites": [["La", "1a", 0, 0, 0], ["Sc", "2d", "1/3", "2/3", 0.3465], ["P", "1b", 0, 0, 0.5], ["P", "2d", "1/3", "2/3", 0.8063]], "relaxed_in": "r²SCAN", "starting_structure": "a calculated one from the Open Quantum Materials Database"}, "values": {"filled_shells": {"La 5d": {"electrons_per_atom": 2.1, "centre_eV": null, "lower_mark_eV": null, "upper_mark_eV": -1.0}, "La 4f": {"electrons_per_atom": 0.2, "centre_eV": -1.56, "lower_mark_eV": -5.0, "upper_mark_eV": -0.6}, "Sc 3d": {"electrons_per_atom": 1.7, "centre_eV": null, "lower_mark_eV": null, "upper_mark_eV": -1.0}, "P 3p": {"electrons_per_atom": 4.0, "centre_eV": -2.17, "lower_mark_eV": -3.7, "upper_mark_eV": -1.0}}, "states_at_the_fermi_level_per_eV_per_atom": 0.1, "mean_states_per_eV_per_atom_in_ranges_from_the_fermi_level": {"−1.5 to 0 eV": 0.56, "−0.3 to 0 eV": 0.097, "0 to 0.3 eV": 0.095, "0 to 1.5 eV": 0.23}, "shares_at_the_fermi_level_percent": {"P 3p": 43, "Sc 3d": 29, "La 5d": 20, "La 4f": 4, "the rest": 4}, "states_at_the_fermi_level_per_eV_per_atom_of_its_element": {"La 5d": 0.12, "La 4f": 0.027, "Sc 3d": 0.087, "P 3p": 0.085}}, "ground_state": {"method": "r²SCAN", "program": "our DFT code", "energy_above_hull_meV_per_atom": 69, "magnetic_order": "none"}, "notes_on_the_results": {"notes": ["Part of La 5d lies far down, among the s bands, which pull its lower mark down to −9.5 eV, and can pull its centre too, which comes out at −2.98 eV, so neither is given as a value.", "Part of Sc 3d lies far down, among the s bands, which pull its lower mark down to −7.1 eV, and can pull its centre too, which comes out at −2.22 eV, so neither is given as a value.", "Within 1.5 eV of the Fermi level the density of states, per eV and atom and averaged over about 0.1 eV, is highest (1.39) at the lower end of that range. Within 1.5 eV of the Fermi level it is lowest (0.093) at +0.05 eV."]}, "run_times": {"this_property": ["Our DFT code, r²SCAN single point with density of states (6 atoms, 400 k-points, 2,527-point k-mesh for the density of states): 7 s on 16 vCPUs (AMD EPYC)."]}}